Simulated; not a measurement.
{"formula": "Ti5VIr2", "space_group": "P-4m2", "property": "magnetic ordering temperature, exchange couplings and magnons", "method": {"name": "r²SCAN linear response, with a classical Monte Carlo", "program": "The DFT code and UppASD 6.0.2"}, "notes": ["The spins are turned slightly, with all the electrons free to relax, and the energy is mapped on E = −Σ J e·e over pairs of unit vectors, so a positive J favours parallel spins.", "The response is on a k-mesh of 432 points, with 172 empty bands and a smearing of 0.1 eV.", "The model leaves out anisotropy, which can hold a collinear order against a small gain.", "The Curie–Weiss temperature is much rougher than an ordering temperature, and can have the wrong sign where couplings compete.", "A coupling's neighbours are the number of such pairs that an atom of its first site has, on average.", "An element's sites are numbered as they come in the structure.", "The values leave out spin–orbit coupling.", "The remaining notes are on the crystal's structure and ground state.", "r²SCAN can give a metal moments that are too large, or that the real one lacks, and can choose the wrong order."], "caution": "Some of these results are doubtful; see the notes after them.", "structure": {"cell": {"a": 4.99, "c": 4.905}, "sites": [["Ti", "1a", 0, 0, 0], ["Ti", "4k", 0.2493, 0.5, 0.2506], ["V", "1d", 0, 0, 0.5], ["Ir", "2g", 0, 0.5, 0.7475]], "relaxed_in": "r²SCAN", "starting_structure": "a calculated one from the Open Quantum Materials Database"}, "values": {"neel_temperature_K": null, "mean_field_temperature_K": null, "curie_weiss_temperature_K": -23, "model_keeps_the_order": false, "magnon_bandwidth_meV": null, "mean_spins_with_what_they_induce_μB": {"V": 0.63}, "chief_couplings": [{"pair": "V–V", "distance_Å": 4.9, "neighbours": 2, "spins": "opposed", "J_meV": -7.52}, {"pair": "V–V", "distance_Å": 4.99, "neighbours": 4, "spins": "parallel", "J_meV": -0.14}, {"pair": "V–V", "distance_Å": 7.06, "neighbours": 4, "spins": "parallel", "J_meV": 1.59}, {"pair": "V–V", "distance_Å": 8.59, "neighbours": 8, "spins": "opposed", "J_meV": 0.2}, {"pair": "V–V", "distance_Å": 9.81, "neighbours": 2, "spins": "parallel", "J_meV": 1.13}]}, "ground_state": {"method": "r²SCAN", "program": "dft", "energy_above_hull_meV_per_atom": 38, "magnetic_order": "antiferromagnetic"}, "notes_on_the_results": {"notes": ["In this calculation it is a metal. The moment on Ti2 (0.31 μB) counts as induced, and not as a spin.", "All of one atom's couplings add up to: V +20.7 meV. In such a sum each counts as positive where it favours this order. The model fades them out between 7 and 14 Å, and each sum is of the faded ones, though the chief couplings are given whole. In the model, parallel spins lie 13 meV per spin above this order, with the structure held.", "Cooled in UppASD, the model ends in another collinear order, 1.0 meV per spin below this order. That gain is 8.9% of the cooled state's energy. In that state the V–V pairs at 4.99 Å that are parallel in this order have a mean cosine of −1.00, and the V–V pairs at 7.00 Å that are opposed in this order have a mean cosine of +1.00.", "In a classical Monte Carlo (UppASD) the cooled state orders at 57 K, against 88 K in mean field. Since that state isn't the collinear order that was calculated, neither of its temperatures is given as a value. Moments this small change their size as they turn, which the model leaves out, so the temperatures may be wrong by a factor of two or more."]}, "run_times": {"this_property": ["r²SCAN single point (16 atoms, 64 k-points, spin-polarised, light settings): 20 s on 4 vCPUs (AMD EPYC).", "r²SCAN single point with exchange couplings (16 atoms, 432 k-points, spin-polarised): 42 min on 16 vCPUs (AMD EPYC).", "UppASD, classical Heisenberg Monte Carlo temperature scan with the model's ground state (2 spins and 88 couplings per cell, supercells of some thousands of spins): 33 s on 16 vCPUs (AMD EPYC).", "Together these used 11 vCPU-hours."]}}